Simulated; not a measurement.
{"formula": "Pd(IO3)2", "space_group": "Pbca", "property": "point defect", "of": {"defect": "Nd on Pd's site"}, "method": {"name": "DD-RSH-CAM supercell at one k-point, with the atoms held where r²SCAN+rVV10 left them after a search in PBEsol, and corrected for its size, with the 4f electrons of Nd held in the core, as many as Nd³⁺ has", "program": "VASP 6.6.1, with our DFT code for the band gap and the permittivities, and pydefect 0.10.1 for the correction", "known_error": "This sort of defect wasn't checked systematically, but donors' levels deeper than 0.1 eV were 0.4 eV from measured ones on average, and anion vacancies' 0.2 eV; any level at which the 4f shell of Nd gains or loses an electron is missing, and so is any charge that needs one."}, "notes": ["Charges from +1 to −1 were calculated, in a supercell of 144 atoms whose images lie 11.9 Å apart. There, at one mean-value k-point, away from Γ, VASP relaxed eleven defect structures with PBEsol, and then, with r²SCAN+rVV10, the best at each charge that the defect held. A relaxation stops, often at its first step in the second functional, once it is predicted to gain under 4 meV more in the first or 8 meV in the second, and that gain is counted. One that runs out of steps may have up to 50 meV left. The size correction (after Kumagai and Oba) uses a static permittivity of 8.5 to 9.7 by axis.", "Only the nearest neighbours are listed, so longer bonds may be left out.", "The remaining notes are on the crystal's structure and ground state.", "In our tests on compounds of Rh, Ir, Pd, Pt or Au with oxygen or a halogen, the gap in r²SCAN+rVV10 was typically 30 to 50% narrower than HSE06's, which may itself be too wide."], "caution": "Some of these results are doubtful; see the notes after them.", "values": {"host_band_gap_eV": 4.31, "stable_charges": [1, 0], "further_charges_may_be_stable": true, "transition_levels": [{"charges": "+1/0", "above_valence_band_eV": 2.76, "below_conduction_band_eV": 1.55}]}, "structure": {"cell": {"a": 5.858, "b": 5.947, "c": 14.876}, "sites": [["Pd", "4a", 0, 0, 0], ["I", "8c", 0.0355, 0.076, 0.3482], ["O", "8c", 0.1178, 0.6764, 0.6054], ["O", "8c", 0.1849, -0.0138, 0.4495], ["O", "8c", 0.2429, 0.7216, 0.2853]], "relaxed_in": "r²SCAN+rVV10", "starting_structure": "a measured one from the Crystallography Open Database"}, "ground_state": {"method": "r²SCAN+rVV10", "program": "our DFT code", "energy_above_hull_meV_per_atom": 7, "magnetic_order": "none"}, "notes_on_the_results": {"notes": ["VASP then ran DD-RSH-CAM on three of the defect's structures and on the perfect cell, with the atoms held. Those are the states that were stable in r²SCAN or might become so, and the hybrid hasn't tested any other charge. The valence-band top is the perfect cell's highest level, moved by r²SCAN's step from its k-point to the true top, and the gap of 4.3 eV is DD-RSH-CAM's by our DFT code. These values leave out spin–orbit coupling, which narrows the ground state's gap by 0.04 eV. DD-RSH-CAM's share of exact exchange falls from 100% at short range to 19% at long range, which is the inverse of the crystal's electronic permittivity, and is half way between at 0.4 Å. Where a band edge is made of d levels whose shell isn't full, DD-RSH-CAM's gap can be far too wide: by 1 to 3 eV in the monoxides from MnO to NiO (Liu et al., 2020, J. Phys.: Condens. Matter 32, 015502). In our tests it is 0.7 eV too wide in TiO₂, whose shell is empty, and in LiCoO₂, whose cobalt has no moment, it is 6.5 eV where HSE06 gives 4.2.", "As the Fermi level rises through the gap, the defect's charge goes from +1 to 0. (+1/0) lies 2.76 eV above the valence-band top and 1.55 eV below the conduction-band bottom. No negative state was found to be stable in the gap (but no starting structure put a second electron into the first one's distortion).", "Counting from the valence-band top, the study from r²SCAN+rVV10's energies, in HSE06's gap of 2.9 eV, has (+1/0) at 2.05 eV. That puts (+1/0) 0.80 eV below HSE06's conduction-band bottom. That study's energy at a charge of 0 isn't plain r²SCAN's, whose self-interaction tends to spread a carrier. The trapped electron's energy is taken from its orbital, as calculated in the same structure without that carrier.", "At a charge of +1, it has 7 O at 2.26 to 2.54 Å, where Pd had 4 O at 2.00 Å, and lies 0.7 Å off the site. At a charge of 0, with one unpaired electron and 83% of the atoms' spin on one Pd, it has 7 O at 2.26 to 2.52 Å, where Pd had 4 O at 2.00 Å, and lies 0.8 Å off the site.", "At a charge of 0, DD-RSH-CAM leaves a force of 0.8 eV/Å, net of any in the perfect cell, on an atom, so that state might gain up to some tenths of an eV by relaxing. With self-interaction taken out, the study in r²SCAN traps an electron 0.80 eV from the conduction-band bottom, at a charge of 0. Methods can differ by half an eV or more on such a carrier, even on one structure.", "The 4f electrons of Nd are held in the core, so any band edge, level or trapping that they would bring is left out. At a charge of −1 the extra electrons spread widely from each of the search's usual starting structures that settled in PBEsol, whose conduction band lies too low. So four distorted starting structures were relaxed again at a k-point where that band lies 0.13 eV higher. None gave a settled structure with those electrons localised in the gap. A DX centre isn't ruled out."]}, "run_times": {"this_property": ["Our DFT code, r²SCAN DFPT permittivity and Born charges with their ground state (36 atoms, 32 k-points, further k-points of its own for the field's response): 4.2 min on 16 vCPUs (Intel Xeon).", "Our DFT code, RPA@r²SCAN dielectric matrix at one q-point with its ground state (36 atoms, 2 k-points, 2,162 empty bands, 100 eV screening cutoff): 3.2 min on 16 vCPUs (Intel Xeon).", "Our DFT code, DD-RSH-CAM single point (36 atoms, 36 k-points): 3.8 min on 32 vCPUs (AMD EPYC).", "Our DFT code, DD-RSH-CAM's screened stand-in single point with band energies (36 atoms, 36 k-points, bands at 4 k-points): 7.8 min on 32 vCPUs (Intel Xeon).", "Our DFT code, r²SCAN single point (36 atoms, 18 k-points): 19 s on 4 vCPUs (AMD EPYC).", "Our DFT code, r²SCAN single point (36 atoms, 80 k-points): 33 s on 16 vCPUs (Intel Xeon).", "Our DFT code, r²SCAN single point with band energies, 3 runs (36 atoms, 18 k-points): from 10 s (bands at 10 k-points) to 27 s (bands at 50 k-points) on 16 vCPUs, summing to 51 s.", "Our DFT code, HSE06 single point with band energies (36 atoms, 36 k-points, bands at 4 k-points): 7.5 min on 32 vCPUs (Intel Xeon).", "Our DFT code, r²SCAN single point with band energies (36 atoms, 36 k-points, bands at 4 k-points): 29 s on 16 vCPUs (Intel Xeon).", "Our DFT code, r²SCAN DFPT Γ-point phonons, permittivity and Born charges with their ground state (36 atoms, 32 k-points, further k-points of its own for the field's response): 3.0 min on 16 vCPUs (AMD EPYC).", "pydefect, finite-size charge corrections, 22 runs: 2 to 5 s each on 4 vCPUs (AMD EPYC), summing to 64 s.", "Its runs, timed or not, include those on the perfect crystal, and the semilocal search for the defect's structures."]}}